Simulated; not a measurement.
{"material": "Zr(0001) on Al-ended Ti₂AlC(0001) (211 MAX structure)", "family": "metal films on ceramics with which they would react", "design": {"metal": "Zr(0001)", "substrate": "Ti2AlC(0001):Al"}, "interface": "Zr(0001) on Al-ended Ti₂AlC(0001) (211 MAX structure)", "metal_structure": "hcp", "model": "A clean film on a clean face, at 0 K. It is strained to a common cell with at least six of its atoms to a layer, and never to a smaller one or a multiple of that, even where the two lattices match, so it usually meets the face at many different sites. The work of adhesion is the work to part them, or twice the metal's surface energy if that is less. The contact angle follows from it by the Young–Dupré equation.", "method": "r²SCAN+rVV10 with PAW at 450 eV, in the DFT code. The learned potential PET-MAD searched for the face's reconstruction and the film's placing, and DFT relaxed the lowest that it found, with the ceramic's lower half held and the film's outer layers rigid. There is no dipole correction. Each material's crystal and surface energy, and an insulator's band edges, were calculated once beforehand, and aren't among this design's timed runs.", "check_against_measurements": {"summary": "This method failed its check. On 45 pairs that would react, changes in the work of adhesion were 1.3 J/m² from those of liquid drops, mostly read at second hand, where 0.45 was allowed and predicting none gives 0.94. Under half of the large changes had the right sign. The drops' works were divided by 0.78, for temperature. A real drop lies on the products of its reaction, while this film lies on the unreacted crystal. The angle was not scored, and the height and any barrier are unchecked.", "properties": {}}, "warnings": ["This face's ending names its highest atoms, or an ionic crystal's highest cation, which needn't make up its whole outer plane."], "work_of_adhesion_J_per_m2": 3.46, "work_to_part_J_per_m2": 3.46, "work_to_part_before_sides_relax_J_per_m2": 3.78, "work_to_part_by_PET_MAD_J_per_m2": 3.21, "given_back_as_sides_relax_J_per_m2": {"film": 0.12, "ceramic": 0.2}, "contact_angle_degrees": 39, "metal_surface_energy_J_per_m2": 1.95, "ceramic_surface_energy_mean_of_both_faces_J_per_m2": 2.33, "first_layer_above_highest_ceramic_atom_angstrom": 2.39, "first_layer_to_nearest_ceramic_atom": {"Zr–Al": {"least_angstrom": 2.83, "mean_angstrom": 2.87, "film_atoms": 12, "film_atoms_near_the_least": 12, "near_means_within_angstrom": 0.35}, "Zr–Ti": {"least_angstrom": 4.71, "mean_angstrom": 4.81, "film_atoms": 12, "film_atoms_near_the_least": 12, "near_means_within_angstrom": 0.35}, "Zr–C": {"least_angstrom": 5.88, "mean_angstrom": 5.97, "film_atoms": 12, "film_atoms_near_the_least": 12, "near_means_within_angstrom": 0.35}}, "in_the_top_angstrom_of_a_cell_of_the_bare_face": "1 Al", "area_angstrom2": 104.7, "film_principal_strains": [-0.0184, -0.0184], "angle_as_laid_between_film_shortest_in_plane_bond_and_face_shortest_repeat_degrees": 16.1, "k_mesh": [3, 3, 1], "crystals": ["Ti₂AlC is indexed in P63/mmc, with a = 3.049 Å, c = 13.687 Å, as DFT relaxed it. It started from the Materials Project's entry mp-12990, which PET-MAD relaxed first."], "structure_relaxed_by_PET_MAD": {"cell_angstrom": [[-3.049, 10.563, 0.0], [-10.673, 2.641, 0.0], [0.0, 0.0, 32.686]], "elements": ["Al", "Al", "Al", "Al", "Al", "Al", "Al", "Al", "Al", "Al", "Al", "Al", "Al", "Ti", "Ti", "Ti", "Ti", "Ti", "Ti", "Ti", "Ti", "Ti", "Ti", "Ti", "Ti", "Ti", "C", "C", "C", "C", "C", "C", "C", "C", "C", "C", "C", "C", "C", "Ti", "Ti", "Ti", "Ti", "Ti", "Ti", "Ti", "Ti", "Ti", "Ti", "Ti", "Ti", "Ti", "Al", "Al", "Al", "Al", "Al", "Al", "Al", "Al", "Al", "Al", "Al", "Al", "Al", "Ti", "Ti", "Ti", "Ti", "Ti", "Ti", "Ti", "Ti", "Ti", "Ti", "Ti", "Ti", "Ti", "C", "C", "C", "C", "C", "C", "C", "C", "C", "C", "C", "C", "C", "Ti", "Ti", "Ti", "Ti", "Ti", "Ti", "Ti", "Ti", "Ti", "Ti", "Ti", "Ti", "Ti", "Zr", "Zr", "Zr", "Zr", "Zr", "Zr", "Zr", "Zr", "Zr", "Zr", "Zr", "Zr", "Zr", "Zr", "Zr", "Zr", "Zr", "Zr", "Zr", "Zr", "Zr", "Zr", "Zr", "Zr", "Zr", "Zr", "Zr", "Zr", "Zr", "Zr", "Zr", "Zr", "Zr", "Zr", "Zr", "Zr", "Zr", "Zr", "Zr", "Zr", "Zr", "Zr", "Zr", "Zr", "Zr", "Zr", "Zr", "Zr"], "positions_angstrom": [[-5.222, 5.64, 16.918], [-12.155, 8.66, 16.918], [-9.219, 9.2, 16.955], [-3.11, 3.417, 16.913], [-10.78, 6.207, 16.909], [-7.783, 6.942, 16.922], [-1.456, 0.92, 16.917], [-9.287, 3.705, 16.925], [-6.393, 3.211, 16.996], [-2.77, 8.769, 16.981], [-10.744, 11.419, 16.901], [-7.453, 11.454, 16.928], [-5.477, 8.645, 16.912], [-3.089, 7.036, 14.674], [-10.706, 9.687, 14.609], [-7.587, 9.64, 14.668], [-1.557, 4.393, 14.626], [-9.195, 7.091, 14.612], [-6.099, 7.041, 14.606], [-10.672, 4.429, 14.622], [-7.61, 4.445, 14.677], [-4.607, 4.338, 14.614], [-12.178, 12.354, 14.626], [-6.094, 1.71, 14.629], [-3.035, 1.735, 14.626], [-4.51, 9.691, 14.614], [-12.22, 10.566, 13.495], [-9.141, 10.541, 13.488], [-6.086, 10.542, 13.491], [-10.699, 7.933, 13.464], [-7.628, 7.924, 13.469], [-4.564, 7.918, 13.475], [-9.141, 5.301, 13.496], [-6.107, 5.273, 13.471], [-3.077, 5.278, 13.501], [-7.614, 2.654, 13.5], [-4.583, 2.607, 13.473], [-1.53, 2.639, 13.468], [0.024, 0.012, 13.467], [-4.579, 6.153, 12.335], [-12.225, 8.805, 12.336], [-9.152, 8.806, 12.328], [-3.06, 3.514, 12.331], [-10.679, 6.165, 12.327], [-7.629, 6.164, 12.333], [-1.52, 0.876, 12.327], [-9.134, 3.536, 12.338], [-6.108, 3.51, 12.335], [-3.043, 8.8, 12.332], [-10.676, 11.443, 12.339], [-7.619, 11.419, 12.336], [-6.092, 8.798, 12.332], [-3.049, 7.042, 10.059], [-10.673, 9.683, 10.059], [-7.624, 9.683, 10.059], [-1.525, 4.401, 10.059], [-9.148, 7.042, 10.059], [-6.099, 7.042, 10.059], [-10.673, 4.401, 10.059], [-7.624, 4.401, 10.059], [-4.574, 4.401, 10.059], [-12.198, 12.324, 10.059], [-6.099, 1.761, 10.059], [-3.049, 1.761, 10.059], [-4.574, 9.683, 10.059], [-4.575, 6.161, 7.792], [-12.198, 8.802, 7.792], [-9.149, 8.802, 7.792], [-3.05, 3.52, 7.792], [-10.674, 6.161, 7.792], [-7.624, 6.161, 7.792], [-1.525, 0.88, 7.792], [-9.149, 3.52, 7.792], [-6.1, 3.52, 7.792], [-3.05, 8.802, 7.792], [-10.674, 11.443, 7.792], [-7.624, 11.443, 7.792], [-6.1, 8.802, 7.792], [-12.198, 10.563, 6.618], [-9.149, 10.563, 6.618], [-6.099, 10.563, 6.618], [-10.674, 7.922, 6.618], [-7.624, 7.922, 6.618], [-4.575, 7.922, 6.618], [-9.149, 5.281, 6.618], [-6.099, 5.281, 6.618], [-3.05, 5.281, 6.618], [-7.624, 2.641, 6.618], [-4.575, 2.641, 6.618], [-1.525, 2.641, 6.618], [-3.05, 10.563, 6.618], [-3.05, 7.042, 5.5], [-10.674, 9.683, 5.5], [-7.624, 9.683, 5.5], [-1.525, 4.401, 5.5], [-9.149, 7.042, 5.5], [-6.099, 7.042, 5.5], [-10.674, 4.401, 5.5], [-7.624, 4.401, 5.5], [-4.575, 4.401, 5.5], [-12.198, 12.324, 5.5], [-6.099, 1.761, 5.5], [-3.05, 1.761, 5.5], [-4.575, 9.683, 5.5], [-15.026, 9.511, 19.333], [-17.656, 11.501, 19.296], [-20.42, 10.356, 19.327], [-16.632, 14.628, 19.405], [-19.688, 13.823, 19.334], [-11.958, 10.14, 19.372], [-18.661, 16.896, 19.38], [-22.033, 15.757, 19.343], [-14.54, 12.46, 19.378], [-21.065, 18.68, 19.301], [-13.576, 15.345, 19.411], [-15.76, 17.662, 19.382], [-13.308, 8.852, 21.966], [-15.65, 11.067, 21.979], [-18.633, 10.079, 21.952], [-14.823, 14.117, 22.048], [-17.902, 13.228, 21.976], [-20.888, 12.335, 21.946], [-17.094, 16.313, 22.039], [-20.16, 15.466, 21.966], [-12.564, 11.892, 21.974], [-19.35, 18.549, 21.972], [-22.425, 17.612, 21.983], [-14.064, 17.196, 22.026], [-15.082, 9.278, 24.617], [-17.369, 11.479, 24.617], [-20.419, 10.598, 24.617], [-16.607, 14.56, 24.617], [-19.656, 13.68, 24.617], [-12.033, 10.158, 24.617], [-18.894, 16.76, 24.617], [-21.943, 15.88, 24.617], [-14.32, 12.359, 24.617], [-21.181, 18.961, 24.617], [-13.558, 15.44, 24.617], [-15.844, 17.641, 24.617], [-13.303, 8.838, 27.186], [-15.59, 11.039, 27.186], [-18.64, 10.158, 27.186], [-14.828, 14.12, 27.186], [-17.877, 13.239, 27.186], [-20.927, 12.359, 27.186], [-17.115, 16.32, 27.186], [-20.164, 15.44, 27.186], [-12.541, 11.919, 27.186], [-19.402, 18.521, 27.186], [-22.452, 17.641, 27.186], [-14.066, 17.201, 27.186]]}, "structure_relaxed_by_DFT": {"cell_angstrom": [[-3.049, 10.563, 0.0], [-10.673, 2.641, 0.0], [0.0, 0.0, 32.686]], "elements": ["Al", "Al", "Al", "Al", "Al", "Al", "Al", "Al", "Al", "Al", "Al", "Al", "Al", "Ti", "Ti", "Ti", "Ti", "Ti", "Ti", "Ti", "Ti", "Ti", "Ti", "Ti", "Ti", "Ti", "C", "C", "C", "C", "C", "C", "C", "C", "C", "C", "C", "C", "C", "Ti", "Ti", "Ti", "Ti", "Ti", "Ti", "Ti", "Ti", "Ti", "Ti", "Ti", "Ti", "Ti", "Al", "Al", "Al", "Al", "Al", "Al", "Al", "Al", "Al", "Al", "Al", "Al", "Al", "Ti", "Ti", "Ti", "Ti", "Ti", "Ti", "Ti", "Ti", "Ti", "Ti", "Ti", "Ti", "Ti", "C", "C", "C", "C", "C", "C", "C", "C", "C", "C", "C", "C", "C", "Ti", "Ti", "Ti", "Ti", "Ti", "Ti", "Ti", "Ti", "Ti", "Ti", "Ti", "Ti", "Ti", "Zr", "Zr", "Zr", "Zr", "Zr", "Zr", "Zr", "Zr", "Zr", "Zr", "Zr", "Zr", "Zr", "Zr", "Zr", "Zr", "Zr", "Zr", "Zr", "Zr", "Zr", "Zr", "Zr", "Zr", "Zr", "Zr", "Zr", "Zr", "Zr", "Zr", "Zr", "Zr", "Zr", "Zr", "Zr", "Zr", "Zr", "Zr", "Zr", "Zr", "Zr", "Zr", "Zr", "Zr", "Zr", "Zr", "Zr", "Zr"], "positions_angstrom": [[-5.249, 5.603, 16.925], [-12.165, 8.63, 16.914], [-9.238, 9.246, 16.944], [-3.108, 3.426, 16.911], [-10.758, 6.205, 16.916], [-7.727, 7.081, 16.931], [-1.459, 0.92, 16.917], [-9.315, 3.694, 16.923], [-6.425, 3.204, 16.968], [-2.746, 8.769, 16.954], [-10.752, 11.429, 16.884], [-7.443, 11.475, 16.923], [-5.414, 8.631, 16.928], [-3.077, 7.034, 14.675], [-10.708, 9.688, 14.612], [-7.584, 9.643, 14.672], [-1.551, 4.389, 14.625], [-9.194, 7.091, 14.628], [-6.087, 7.041, 14.609], [-10.675, 4.429, 14.621], [-7.612, 4.438, 14.674], [-4.6, 4.334, 14.62], [-12.174, 12.358, 14.626], [-6.09, 1.705, 14.634], [-3.032, 1.739, 14.624], [-4.503, 9.698, 14.62], [-12.217, 10.568, 13.496], [-9.138, 10.538, 13.492], [-6.079, 10.544, 13.493], [-10.698, 7.932, 13.468], [-7.624, 7.923, 13.478], [-4.559, 7.92, 13.48], [-9.142, 5.304, 13.501], [-6.103, 5.273, 13.478], [-3.073, 5.274, 13.503], [-7.608, 2.654, 13.5], [-4.578, 2.605, 13.474], [-1.529, 2.64, 13.464], [0.026, 0.017, 13.466], [-4.574, 6.153, 12.342], [-12.222, 8.804, 12.338], [-9.146, 8.806, 12.334], [-3.057, 3.514, 12.33], [-10.675, 6.167, 12.329], [-7.627, 6.166, 12.343], [-1.518, 0.878, 12.326], [-9.13, 3.54, 12.34], [-6.105, 3.511, 12.339], [-3.04, 8.8, 12.334], [-10.673, 11.444, 12.34], [-7.616, 11.417, 12.34], [-6.088, 8.8, 12.339], [-3.049, 7.042, 10.059], [-10.673, 9.683, 10.059], [-7.624, 9.683, 10.059], [-1.525, 4.401, 10.059], [-9.148, 7.042, 10.059], [-6.099, 7.042, 10.059], [-10.673, 4.401, 10.059], [-7.624, 4.401, 10.059], [-4.574, 4.401, 10.059], [-12.198, 12.324, 10.059], [-6.099, 1.761, 10.059], [-3.049, 1.761, 10.059], [-4.574, 9.683, 10.059], [-4.575, 6.161, 7.792], [-12.198, 8.802, 7.792], [-9.149, 8.802, 7.792], [-3.05, 3.52, 7.792], [-10.674, 6.161, 7.792], [-7.624, 6.161, 7.792], [-1.525, 0.88, 7.792], [-9.149, 3.52, 7.792], [-6.1, 3.52, 7.792], [-3.05, 8.802, 7.792], [-10.674, 11.443, 7.792], [-7.624, 11.443, 7.792], [-6.1, 8.802, 7.792], [-12.198, 10.563, 6.618], [-9.149, 10.563, 6.618], [-6.099, 10.563, 6.618], [-10.674, 7.922, 6.618], [-7.624, 7.922, 6.618], [-4.575, 7.922, 6.618], [-9.149, 5.281, 6.618], [-6.099, 5.281, 6.618], [-3.05, 5.281, 6.618], [-7.624, 2.641, 6.618], [-4.575, 2.641, 6.618], [-1.525, 2.641, 6.618], [-3.05, 10.563, 6.618], [-3.05, 7.042, 5.5], [-10.674, 9.683, 5.5], [-7.624, 9.683, 5.5], [-1.525, 4.401, 5.5], [-9.149, 7.042, 5.5], [-6.099, 7.042, 5.5], [-10.674, 4.401, 5.5], [-7.624, 4.401, 5.5], [-4.575, 4.401, 5.5], [-12.198, 12.324, 5.5], [-6.099, 1.761, 5.5], [-3.05, 1.761, 5.5], [-4.575, 9.683, 5.5], [-15.054, 9.474, 19.327], [-17.608, 11.527, 19.301], [-20.417, 10.39, 19.34], [-16.627, 14.652, 19.398], [-19.687, 13.793, 19.338], [-11.98, 10.141, 19.366], [-18.691, 16.878, 19.377], [-22.021, 15.77, 19.35], [-14.519, 12.445, 19.379], [-21.117, 18.698, 19.259], [-13.606, 15.339, 19.414], [-15.745, 17.636, 19.386], [-13.319, 8.849, 21.925], [-15.629, 11.057, 21.949], [-18.631, 10.093, 21.905], [-14.825, 14.115, 22.023], [-17.895, 13.226, 21.944], [-20.896, 12.336, 21.895], [-17.096, 16.321, 22.012], [-20.158, 15.453, 21.919], [-12.555, 11.9, 21.928], [-19.379, 18.545, 21.924], [-22.423, 17.622, 21.942], [-14.064, 17.199, 22.004], [-15.081, 9.275, 24.59], [-17.368, 11.476, 24.59], [-20.418, 10.596, 24.59], [-16.606, 14.557, 24.59], [-19.656, 13.676, 24.59], [-12.032, 10.155, 24.59], [-18.893, 16.758, 24.59], [-21.943, 15.877, 24.59], [-14.319, 12.356, 24.59], [-21.18, 18.958, 24.59], [-13.557, 15.437, 24.59], [-15.844, 17.638, 24.59], [-13.302, 8.835, 27.159], [-15.59, 11.036, 27.159], [-18.639, 10.155, 27.159], [-14.827, 14.117, 27.159], [-17.877, 13.236, 27.159], [-20.926, 12.356, 27.159], [-17.114, 16.317, 27.159], [-20.164, 15.437, 27.159], [-12.54, 11.916, 27.159], [-19.401, 18.518, 27.159], [-22.451, 17.638, 27.159], [-14.065, 17.198, 27.159]]}, "notes_on_the_results": {"warnings": ["By PET-MAD's energies of known phases, these two would react, by 0.06 eV an atom. This is their contact before any new phase has grown."]}, "run_times": ["search of a film's placings with PET-MAD (152 atoms): 100 s on 16 vCPUs (AMD EPYC).", "r²SCAN+rVV10 relaxation of a slab, 5 runs (48 to 152 atoms): 64 to 1,167 s each on 16 vCPUs (Intel Xeon)."]}